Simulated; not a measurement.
{"formula": "Ga2Al2GeO8", "space_group": "C2/m", "property": "Raman spectrum", "method": {"name": "harmonic modes at Γ, from force constants, Born charges and Raman tensors by perturbation theory in r²SCAN, with Placzek's formula for a powder's areas at 532 nm and 300 K, off resonance", "program": "The DFT code, with our own scripts for the modes, their symmetries and their areas", "known_error": "In our tests on 40 insulators, half of 110 measured Raman lines were met within 1.4%, and nine in ten within 7%; the line of largest area was the one that is measured strongest in 8 of 10 crystals (whose spectra we took from memory), and no efficiency was set against a measured one."}, "notes": ["Strongest means of largest area. Widths aren't calculated, and a narrow line may stand taller.", "Only a few kinds of bond are examined in naming a mode's motion, so it may also stretch others.", "The remaining notes are on the crystal's structure and ground state.", "The gap in r²SCAN is typically 20 to 30% too narrow, by our tests."], "caution": "Some of these results are doubtful; see the notes after them.", "values": {"lines_allowed_by_symmetry": 18, "strongest_line_cm-1": 845, "strongest_line_percent_of_area": 22, "strongest_line_efficiency_1e-9_per_cm_per_sr": 32, "total_efficiency_1e-9_per_cm_per_sr": 140, "lines": [{"frequency_cm-1": 118, "symmetry": "Bg", "area_percent_of_strongest": 9, "kinetic_energy_and_motion": "Ga 83%, O 16%"}, {"frequency_cm-1": 173, "symmetry": "Ag", "area_percent_of_strongest": 43, "kinetic_energy_and_motion": "Ga 53%, O 45%"}, {"frequency_cm-1": 194, "symmetry": "Ag", "area_percent_of_strongest": 5, "kinetic_energy_and_motion": "Ga 72%, O 16%"}, {"frequency_cm-1": 265, "symmetry": "Ag", "area_percent_of_strongest": 5, "kinetic_energy_and_motion": "O 59%, Ga 33%"}, {"frequency_cm-1": 265, "symmetry": "Bg", "area_percent_of_strongest": "<1", "kinetic_energy_and_motion": "Al 72%, O 26%"}, {"frequency_cm-1": 297, "symmetry": "Ag", "area_percent_of_strongest": 56, "kinetic_energy_and_motion": "O 90%"}, {"frequency_cm-1": 395, "symmetry": "Ag", "area_percent_of_strongest": 5, "kinetic_energy_and_motion": "Al 61%, O 28%"}, {"frequency_cm-1": 400, "symmetry": "Bg", "area_percent_of_strongest": 2, "kinetic_energy_and_motion": "O 99%; stretches Ge–O"}, {"frequency_cm-1": 410, "symmetry": "Bg", "area_percent_of_strongest": 5, "kinetic_energy_and_motion": "O 99%"}, {"frequency_cm-1": 441, "symmetry": "Ag", "area_percent_of_strongest": 47, "kinetic_energy_and_motion": "O 64%, Al 30%"}, {"frequency_cm-1": 488, "symmetry": "Ag", "area_percent_of_strongest": 27, "kinetic_energy_and_motion": "O 75%, Al 18%"}, {"frequency_cm-1": 545, "symmetry": "Ag", "area_percent_of_strongest": 18, "kinetic_energy_and_motion": "O 57%, Al 42%"}, {"frequency_cm-1": 587, "symmetry": "Bg", "area_percent_of_strongest": "<1", "kinetic_energy_and_motion": "O 75%, Al 25%"}, {"frequency_cm-1": 643, "symmetry": "Ag", "area_percent_of_strongest": 8, "kinetic_energy_and_motion": "O 89%; stretches Ga–O and Ge–O"}, {"frequency_cm-1": 691, "symmetry": "Bg", "area_percent_of_strongest": 16, "kinetic_energy_and_motion": "O 86%; stretches Ga–O"}, {"frequency_cm-1": 693, "symmetry": "Ag", "area_percent_of_strongest": 23, "kinetic_energy_and_motion": "O 91%; stretches Ga–O"}, {"frequency_cm-1": 777, "symmetry": "Ag", "area_percent_of_strongest": 76, "kinetic_energy_and_motion": "O 97%; stretches Ga–O"}, {"frequency_cm-1": 845, "symmetry": "Ag", "area_percent_of_strongest": 100, "kinetic_energy_and_motion": "O 90%; stretches Ge–O and Ga–O"}], "optical_modes_by_where_symmetry_allows_them": {"Raman": "12Ag + 6Bg", "infrared": "6Au + 12Bu"}, "mean_electronic_permittivity": 3.31}, "structure": {"cell": {"a": 11.919, "b": 2.943, "c": 9.282, "beta": 125.06}, "sites": [["Ga", "4i", 0.4603, 0, 0.2836], ["Al", "4i", 0.2438, 0, 0.6362], ["Ge", "2a", 0, 0, 0], ["O", "4i", 0.1155, 0, 0.6905], ["O", "4i", 0.1596, 0, 0.2228], ["O", "4i", 0.3517, 0, 0.5364], ["O", "4i", 0.4339, 0, 0.0677]], "relaxed_in": "r²SCAN", "starting_structure": "a calculated one from the Open Quantum Materials Database"}, "ground_state": {"method": "r²SCAN", "program": "dft", "energy_above_hull_meV_per_atom": 5, "magnetic_order": "none"}, "notes_on_the_results": {"notes": ["The line at 777 cm⁻¹ is 76% as strong as the strongest, so the calculation's error could make them change places.", "In the vibration at 845 cm⁻¹, with the largest move of an atom taken as 0.1 Å, the first-order changes of length include −0.05 to +0.07 Å for Ga–O (1.81 to 1.87 Å long, and changing most at 1.84), −0.10 to −0.04 Å for Ge–O (1.84 to 1.94 Å long, and changing most at 1.84) and 0.00 to +0.08 Å for Al–O (1.86 to 1.98 Å long, and changing most at 1.86).", "For the three strongest lines, the sites with at least 15% of the kinetic energy are: O2 (54%) and O4 (22%) in the Ag line at 845 cm⁻¹; O4 (47%) and O3 (33%) in the Ag line at 777 cm⁻¹; O1 (54%), O4 (18%) and O2 (17%) in the Ag line at 297 cm⁻¹. An element's sites are numbered in the structure's order.", "A separate calculation of its harmonic spectrum, by frozen waves, found no imaginary mode at its own wavevectors."]}, "run_times": {"this_property": ["r²SCAN DFPT Γ-point phonons, permittivity and Born charges with their ground state (13 atoms, 81 k-points, further k-points of its own for the field's response): 25 s on 16 vCPUs (AMD EPYC).", "r²SCAN DFPT Raman tensors and χ⁽²⁾ with their ground state (13 atoms, 72 k-points, 192-point k-mesh for the density and further k-points of its own for the field's response): 86 s on 16 vCPUs (Intel Xeon).", "Together these used 30 vCPU-minutes."]}}